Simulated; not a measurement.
{"formula": "Li4RuH6", "space_group": "R-3c", "property": "band gap under pressure", "method": {"name": "r²SCAN, from cells of slightly less and more volume with the shape and atoms relaxed, at 0 K", "program": "dft", "known_error": "In our tests of r²SCAN on nine mostly stiff crystals without moments, the gap's dE/d ln V was on average 1.0 eV from the measured one and its dE/dP 7 meV per GPa, though a soft crystal's error per GPa can be many times that."}, "notes": ["The remaining notes are on the crystal's structure and ground state.", "The gap in r²SCAN is typically 20 to 30% too narrow, by our tests."], "caution": "Some of these results are doubtful; see the notes after them.", "values": {"gap_slope_with_pressure_meV_per_GPa": 24.6, "gap_slope_with_log_volume_eV": -0.69, "least_direct_gap_slope_with_log_volume_eV": -0.69, "hydrostatic_bulk_modulus_GPa": 27.9}, "structure": {"cell": {"a": 8.108, "c": 9.894}, "sites": [["Li", "6a", 0, 0, 0.25], ["Li", "18e", 0.3851, 0, 0.25], ["Ru", "6b", 0, 0, 0], ["H", "36f", 0.0414, 0.1886, 0.3999]], "relaxed_in": "r²SCAN", "starting_structure": "a calculated one from the Materials Project"}, "ground_state": {"method": "r²SCAN", "program": "dft", "energy_above_hull_meV_per_atom": 0, "band_gap_eV": 2.83, "magnetic_order": "none"}, "notes_on_the_results": {"notes": ["With 2% less and more volume (steps of 0.02 in ln V), and the shape and atoms relaxed, the pressure changes by +0.61 and −0.51 GPa, which is a bulk modulus of 27.9 GPa. Each 1% of volume changes a by 0.32% and c by 0.37%.", "The r²SCAN gap changes by +16 meV when squeezed and by −12 meV when stretched, so dE/d ln V is −0.69 eV and dE/dP is 24.6 meV per GPa.", "The gap stays direct, so the least direct gap has nearly the same slope.", "A slope of under 1 eV in the volume is within the method's error, so even its sign is unsure."]}, "run_times": {"this_property": ["r²SCAN relaxation in a fixed cell, 5 runs (22 atoms, 256 k-points): from 6 s (1 step) to 10 s (3 steps) on 16 vCPUs (AMD EPYC), summing to 37 s.", "r²SCAN single point with band energies, 3 runs (22 atoms, 54 k-points, bands at 27 k-points): 6 to 9 s each on 4 vCPUs (AMD EPYC), summing to 22 s.", "Together these used 11 vCPU-minutes."]}}